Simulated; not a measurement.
{"formula": "K2Zn3SnAs4", "space_group": "Cm", "property": "Bader charges", "method": {"name": "r²SCAN+rVV10, with Bader's analysis of the density", "program": "our DFT code", "known_error": "In our tests on over 100 crystals, our DFT code's and VASP's mean charges of an element differed by 0.01 e in the median, and by about 0.3 e at most, in perchlorates, where our DFT code's match a calculation with all the electrons."}, "notes": ["Sites are numbered by element in the order of the structure's list, and are given only where an element's atoms differ by 0.05 e or more.", "A Bader charge is not an oxidation state: in a salt it's usually smaller, and in an alloy it also counts how the atoms share the space.", "Our own script averages the atoms' charges, and gives any maximum of the density on a bond between two like atoms of a non-metal or metalloid to those atoms.", "Electrons between the atoms, as in an electride, count as an atom's unless the density has a maximum there.", "The values leave out spin–orbit coupling."], "caution": "The crystal's structure or ground state is in some doubt; see the notes after the results.", "values": {"mean_charges_e": {"K": 0.77, "Zn": 0.54, "Sn": 0.77, "As": -0.98}, "charges_of_unlike_sites_e": {"Zn1": 0.51, "Zn2": 0.56, "Zn3": 0.55, "As1": -1.03, "As2": -0.93, "As3": -0.98, "As4": -0.99}, "mean_basin_volumes_Å3": {"K": 21.4, "Zn": 16.3, "Sn": 24.0, "As": 32.5}}, "structure": {"cell": {"a": 17.814, "b": 4.176, "c": 7.214, "beta": 113.69}, "sites": [["K", "2a", 0, 0, 0], ["K", "2a", 0.4902, 0, 0.4992], ["Zn", "2a", 0.1602, 0, 0.8213], ["Zn", "2a", 0.2863, 0, 0.6119], ["Zn", "2a", 0.6717, 0, 0.3608], ["Sn", "2a", 0.8028, 0, 0.1447], ["As", "2a", 0.1294, 0, 0.4664], ["As", "2a", 0.3548, 0, 1.0013], ["As", "2a", 0.642, 0, 0.9846], ["As", "2a", 0.8477, 0, 0.5367]], "relaxed_in": "r²SCAN+rVV10", "starting_structure": "a calculated one, made by putting other elements into a structure from the Materials Project or the Crystallography Open Database and relaxing it with the learned potential PET-OMat"}, "ground_state": {"method": "r²SCAN+rVV10", "program": "our DFT code", "energy_above_hull_meV_per_atom": 3, "magnetic_order": "none"}, "notes_on_the_results": {"notes": ["The remaining notes are on the crystal's structure and ground state.", "The ground state's bands, in r²SCAN+rVV10, touch or overlap only slightly, and that functional can close a real gap."]}, "run_times": {"this_property": ["Our DFT code, r²SCAN+rVV10 single point with Bader charges (10 atoms, 405 k-points): 47 s on 16 vCPUs (Intel Xeon)."]}}